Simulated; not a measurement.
{"formula": "Sr2Pd15Au2", "space_group": "R-3m", "property": "electric field gradients and quadrupole couplings", "method": {"name": "r²SCAN", "program": "our DFT code", "known_error": "These runs use's own PAW data, which differ from the ground state's."}, "notes": ["The gradients are for atoms at rest. Vzz is the tensor's principal value of largest size. A coupling is the size of eQVzz/h, for the isotope's tabulated quadrupole moment Q (Stone, IAEA, INDC(NDS)-0833, 2021). A site's number counts its element's sites in the structure's order.", "Spin–orbit coupling is left out, which can move the gradients at and beside Au. In our tests it moved some heavy elements' by next to nothing, and Bi's in Bi₂Se₃ by over half."], "caution": "Some of these results are doubtful; see the notes after them.", "values": {"sites": {"Sr": {"Vzz_1e21_V_per_m2": 2.08, "asymmetry": 0.0, "isotope": "87Sr", "quadrupole_coupling_size_MHz": 15.4, "highest_NQR_line_MHz": 2.56}, "Pd1": {"Vzz_1e21_V_per_m2": -2.92, "asymmetry": 0.07, "isotope": "105Pd", "quadrupole_coupling_size_MHz": 46.6, "highest_NQR_line_MHz": 14.0}, "Pd2": {"Vzz_1e21_V_per_m2": 1.79, "asymmetry": 0.73, "isotope": "105Pd", "quadrupole_coupling_size_MHz": 28.6, "highest_NQR_line_MHz": 7.91}, "Pd3": {"Vzz_1e21_V_per_m2": 2.64, "asymmetry": 0.44, "isotope": "105Pd", "quadrupole_coupling_size_MHz": 42.1, "highest_NQR_line_MHz": 12.2}, "Au": {"Vzz_1e21_V_per_m2": 8.54, "asymmetry": 0.0, "Vzz_axis": "along c (towards a neighbouring Au)", "isotope": "197Au", "quadrupole_coupling_size_MHz": 113, "highest_NQR_line_MHz": 56.4}}}, "structure": {"cell": {"a": 9.226, "c": 13.493}, "sites": [["Sr", "6c", 0, 0, 0.3417], ["Pd", "9d", 0.5, 0, 0.5], ["Pd", "18f", 0.2994, 0, 0], ["Pd", "18h", 0.1653, 0.8347, 0.4882], ["Au", "6c", 0, 0, 0.1019]], "relaxed_in": "r²SCAN", "starting_structure": "a calculated one from the Alexandria database"}, "ground_state": {"method": "r²SCAN", "program": "our DFT code", "energy_above_hull_meV_per_atom": 37, "magnetic_order": "none"}, "notes_on_the_results": {"notes": ["By Löwdin's projections in our DFT code, Au's d orbitals hold 9.74 electrons, and dxy + dx²−y² − (dxz + dyz)/2 − dz² is −0.03, with z along the axis of Vzz. These counts move charge from anions to cations, so they compare only between sites with like neighbours, and to about 0.03 electron. A positive imbalance makes Vzz more positive, but uneven p orbitals, which aren't counted, often outweigh it.", "The gradient at Pd1, Pd2 and Pd3 is what is left of large parts that cancel. In our repeats of gradients over 0.3 × 10²¹ V/m² that passed our other checks, our DFT code's and VASP's sizes differed by over a quarter at 3 of 36 sites of Pd.", "The gradient at Au is less sure than the known error says. Those of linear gold(I) were 11 to 38% too small, and those of square-planar gold(III) up to 1.9 mm/s off, most of all where the measured one is near zero.", "At Sr, Pd1, Pd2 and Pd3, a coarser mesh of k-points may change the gradient by up to a quarter, or by 0.04 × 10²¹ V/m² where it is small."]}, "run_times": {"this_property": ["Our DFT code, r²SCAN single point with electric field gradients (19 atoms, 9×9×9 k-mesh): 11 min on 4 vCPUs (Intel Xeon).", "Our DFT code, r²SCAN single point with electric field gradients on a coarser k-mesh as a check (19 atoms, 7×7×7 k-mesh): 68 s on 4 vCPUs (Intel Xeon).", "Our DFT code, r²SCAN single point (19 atoms, 7×7×7 k-mesh): 28 s on 16 vCPUs (Intel Xeon).", "Together these used 56 vCPU-minutes."]}}